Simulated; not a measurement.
{"formula": "GaN", "space_group": "P6_3mc", "property": "a dopant's or impurity's charge states, levels and formation energy", "of": {"defect": "interstitial Zn"}, "series": ["Guests between the atoms in GaN (P6_3mc)", "Zn between the atoms in different crystals"], "results": {"r²SCAN": {"method": {"name": "r²SCAN supercell at one k-point, searched from several starting structures in PBEsol, corrected for its size, and set against HSE06's band edges, with the energies of the states that are stable or nearly so from a larger supercell of 140 atoms", "program": "VASP 6.6.1 for the supercells and the alignment of the band edges, and our DFT code for the host's permittivities, gap in HSE06 and competing phases, with our own scripts for the search, the relaxations and the size correction", "known_error": "As it's run here, against 10 measured levels of interstitials (all in Si or Ge), this method was 0.08 eV off on average, or 7% of the gap (18% at worst), where guessing mid-gap is 27% off. Any that it didn't find in the gap (2) count as at its edge. That passed our mark. The tests of the method as it's run here weren't blind: the calculation, and our rules for which values count, were refined after results on those cases had been seen, though nothing was fitted to them. Formation energies were checked only for 8 interstitial 3d metals in Si, and were 0.43 eV (16%) from measured ones on average, and mostly too low.", "formation_energies": "They are VASP's, all lowered by 0.14 eV, which is our DFT code's difference from it on single points at a charge of +2, each with its own elements. That is because VASP's PAW files here are lighter."}, "values": {"host_band_gap_in_HSE06_eV": 3.21, "stable_charges": [2, 0], "further_charges_may_be_stable": true, "transition_levels": [{"charges": "+2/0", "above_valence_band_eV": 3.08, "below_conduction_band_eV": 0.13}], "formation_energy_with_fermi_level_at_valence_band_top_eV": {"+2": 1.0, "0": 7.16}, "formation_energy_with_fermi_level_in_mid_gap_eV": 4.21, "growth_for_these_energies": {"favours_the_defect": "most", "chemical_potentials_from_elements_at_0_K_eV": {"Zn": 0.0}, "in_equilibrium_with": ["elemental Zn"]}}, "bader_charges": {"method": "Bader's partition of r²SCAN's density in our DFT code, on VASP's structures and spins, in units of e. They are usually much smaller than formal charges.", "by_the_cell's_charge": {"+2": {"guest": 1.06, "nearest_neighbours": [{"element": "Ga", "count": 3, "mean_charge": 1.63, "in_the_perfect_crystal": 1.67}, {"element": "N", "count": 3, "mean_charge": -1.65, "in_the_perfect_crystal": -1.67}]}, "0": {"guest": 0.42, "nearest_neighbours": [{"element": "Ga", "count": 3, "mean_charge": 1.49, "in_the_perfect_crystal": 1.67}, {"element": "N", "count": 3, "mean_charge": -1.66, "in_the_perfect_crystal": -1.67}]}}}, "second_code": {"method": "Our DFT code repeated the stable states in r²SCAN as single points on VASP's structures and spins, with its own PAW files and its own energies of the elements. It then searched each for a lower electronic state, with the spin free and the atoms held. The structures, the band edges, any change in a larger supercell and any hydrogen-like estimate are taken from the first calculation, so those aren't checked.", "formation_energy_from_the_elements_in_mid_gap": {"VASP_eV": 4.35, "dft_eV": 4.21, "difference_as_percent": -3.2}, "search_by_charge": {"+2": "It found no state more than 0.05 eV lower.", "0": "It found no state more than 0.05 eV lower."}}}, "HSE06": {"method": {"name": "HSE06 supercell at one k-point, with the atoms relaxed from where r²SCAN left them after a search in PBEsol, and corrected for its size, with r²SCAN's changes of energy in a larger supercell of 140 atoms", "program": "Our DFT code, after the semilocal runs in VASP 6.6.1, with our own scripts for the search, the relaxations and the size correction", "known_error": "As it's run here, against 9 measured levels of interstitials (all in Si or Ge), this method was 0.13 eV off on average, or 12% of the gap (28% at worst), where guessing mid-gap is 26% off. Any that it didn't find in the gap (2) count as at its edge. That missed our pass mark, since it lacked over a fifth of the levels. It gave no value for 1 more. The tests of the method as it's run here weren't blind: the calculation, and our rules for which values count, were refined after results on those cases had been seen, though nothing was fitted to them."}, "values": {"host_band_gap_eV": 3.21, "stable_charges": null, "transition_levels": [{"charges": "+2/+1", "above_valence_band_eV": null, "below_conduction_band_eV": null}, {"charges": "+1/0", "above_valence_band_eV": null, "below_conduction_band_eV": null}]}}, "DD-RSH-CAM": {"method": {"name": "DD-RSH-CAM supercell at one k-point, with the atoms relaxed from where r²SCAN left them after a search in PBEsol, and corrected for its size, with r²SCAN's changes of energy in a larger supercell of 140 atoms", "program": "Our DFT code, after the semilocal runs in VASP 6.6.1, with our own scripts for the search, the relaxations and the size correction", "known_error": "As it's run here, against 9 measured levels of interstitials (all in Si or Ge), this method was 0.23 eV off on average, or 20% of the gap (54% at worst), and mostly too high, where guessing mid-gap is 26% off. Any that it didn't find in the gap (2) count as at its edge. That missed our pass mark, since it lacked over a fifth of the levels. It gave no value for 1 more. The tests of the method as it's run here weren't blind: the calculation, and our rules for which values count, were refined after results on those cases had been seen, though nothing was fitted to them."}, "values": {"host_band_gap_eV": 3.63, "stable_charges": null, "transition_levels": [{"charges": "+2/+1", "above_valence_band_eV": null, "below_conduction_band_eV": null}, {"charges": "+1/0", "above_valence_band_eV": null, "below_conduction_band_eV": null}]}}}, "agreement": "This defect has settled charges or levels only in r²SCAN, so no other functional confirms them.", "formation_energy_from_the_elements_in_mid_gap": {"about": "The guest comes from its element at 0 K, and any atom that it replaces returns to its own, so no compound limits their chemical potentials. The Fermi level is in the middle of HSE06's gap, and each method has its own lowest charge there. The elements have r²SCAN's structures and magnetic orders in each method, but for weak moments and moves worth under 0.05 eV, and any change that r²SCAN found in a larger supercell is added in each. Unless it's noted otherwise, the r²SCAN and rev-vdW-DF2 values are VASP's, shifted by our DFT code's difference from it on single points in r²SCAN. The HSE06 value comes from the same code and supercells as its levels, with no dispersion forces. The rev-vdW-DF2 value comes from single points in VASP on r²SCAN's structures and spins, at each charge within 0.5 eV of the lowest in r²SCAN. HSE06's and rev-vdW-DF2's formation energies haven't been checked against measurements.", "r²SCAN": {"program": "VASP, shifted towards our DFT code", "charge": 2, "energy_eV": 4.21}, "HSE06": {"program": "our DFT code", "charge": 2, "energy_eV": 4.31, "by_charge_with_fermi_level_at_valence_band_top_eV": {"+2": 1.1}}, "rev-vdW-DF2": {"program": "VASP, shifted towards our DFT code", "charge": 2, "energy_eV": 4.35}, "agreement": {"on_the_sign": "they agree", "spread_eV": 0.14, "spread_as_percent_of_the_mean_size": 3}}, "explaining_quantities": {"about": "These are for the first supercell, and the charges that came out stable, except those whose energy is only an estimate. Each functional relaxes from the last one's structure, and stops once it's predicted to gain under 8 meV more (16 in r²SCAN, after its first step), so distances may be a few hundredths of an Å off its own minimum, or still the last one's. One k-point can split bonds that should be equal, by as much as 6% for a soft centre in a narrow gap, and so a splitting of that size doesn't show a real distortion. A guest's move off its site may be false too. Orbitals are Kohn–Sham ones at the supercell's one k-point, which misses the band edges, and count from that functional's own valence-band top with no correction for the cell's charge, so they aren't transition levels. The nearest atoms needn't all be bonded.", "host_band_edges_on_r²SCAN's_structure_with_the_mean_potentials_aligned": {"r²SCAN": {"valence_band_top_eV": 0.0, "conduction_band_bottom_eV": 2.33}, "HSE06": {"valence_band_top_eV": -0.56, "conduction_band_bottom_eV": 2.65}}, "host_static_permittivity_in_r²SCAN_principal_values": [9.6, 9.6, 10.6], "r²SCAN": {"moments_and_shares": "within VASP's atomic spheres", "by_charge": {"+2": {"nearest_atoms_Å": {"N": [2.0, 2.0, 2.0], "Ga": [2.35, 2.36, 2.36]}, "largest_move_of_a_host_atom_Å": 0.21, "the_cell's_moment_μB": 0, "highest_filled_orbital": {"eV": -0.26, "percent_on_the_guest": 0}, "lowest_empty_orbital": {"eV": 3.04, "percent_on_the_guest": 7}}, "0": {"nearest_atoms_Å": {"N": [1.98, 2.14, 2.18], "Ga": [2.2, 2.35, 2.36]}, "largest_move_of_a_host_atom_Å": 0.89, "the_cell's_moment_μB": 0, "highest_filled_orbital": {"eV": 1.94, "percent_on_the_guest": 22}, "lowest_empty_orbital": {"eV": 3.41, "percent_on_the_guest": 3}}}}, "HSE06": {"moments_and_shares": "Hirshfeld's and Voronoi's, in our DFT code", "by_charge": {"+2": {"is_settled": false, "nearest_atoms_Å": {"N": [1.99, 1.99, 1.99], "Ga": [2.36, 2.37, 2.37]}, "largest_move_of_a_host_atom_Å": 0.22, "the_cell's_moment_μB": 0, "highest_filled_orbital": {"eV": -0.3, "percent_on_the_guest": 0}, "lowest_empty_orbital": {"eV": 3.96, "percent_on_the_guest": 5}}}}, "DD-RSH-CAM": {"moments_and_shares": "Hirshfeld's and Voronoi's, in our DFT code", "by_charge": {"+2": {"is_settled": false, "nearest_atoms_Å": {"N": [1.99, 1.99, 1.99], "Ga": [2.37, 2.37, 2.37]}, "largest_move_of_a_host_atom_Å": 0.23, "the_cell's_moment_μB": 0, "highest_filled_orbital": {"eV": -0.32, "percent_on_the_guest": 0}, "lowest_empty_orbital": {"eV": 4.51, "percent_on_the_guest": 3}}}}}, "structure": {"host": {"relaxed_in": "r²SCAN", "relaxed_by": "our DFT code", "cell": {"a": 3.184, "c": 5.184}, "sites": [["Ga", "2b", "1/3", "2/3", 0], ["N", "2b", "1/3", "2/3", 0.3768]], "starting_structure": "a calculated one from the Materials Project"}, "defect_in_r²SCAN": {"supercell_vectors_Å": [[9.552, 0.0, 0.0], [4.776, 8.272, 0.0], [0.0, 0.0, 10.369]], "the_16_nearest_atoms_from_the_guest_by_charge_Å": {"+2": [["N", 0.0, 1.83, 0.82], ["N", -1.58, -0.91, 0.83], ["N", 1.58, -0.91, 0.82], ["Ga", -1.71, -0.99, -1.27], ["Ga", 0.01, 1.99, -1.27], ["Ga", 1.73, -0.98, -1.27], ["Ga", 1.7, 0.98, 1.58], ["Ga", -1.7, 0.98, 1.58], ["Ga", 0.0, -1.96, 1.58], ["N", -1.57, 0.92, -1.75], ["N", 0.01, -1.82, -1.75], ["N", 1.59, 0.92, -1.76], ["N", -3.2, 1.85, 0.83], ["N", 3.2, 1.85, 0.83], ["N", 0.0, -3.7, 0.83], ["Ga", -3.19, 1.85, -1.12]], "0": [["N", -0.02, 1.34, 1.45], ["N", 1.56, -1.34, 0.59], ["N", -1.62, -1.35, 0.57], ["Ga", -0.03, 1.32, -1.76], ["Ga", 1.77, 0.49, 1.47], ["Ga", -1.81, 0.49, 1.45], ["Ga", 1.59, -1.35, -1.48], ["Ga", -1.64, -1.34, -1.48], ["Ga", -0.03, -2.36, 1.25], ["N", 1.69, 0.44, -2.26], ["N", -1.74, 0.44, -2.25], ["N", -0.03, -2.31, -2.04], ["Ga", -0.03, 3.24, 1.29], ["N", 3.17, 1.39, 0.55], ["N", -3.22, 1.39, 0.54], ["Ga", 3.15, 1.37, -1.43]]}}}, "notes": {"on all the methods": ["Charges from +2 to 0 were calculated, in a supercell of 72 atoms whose images lie 9.6 Å apart. There, at one mean-value k-point, away from Γ, VASP relaxed 41 defect structures with PBEsol, and then, with r²SCAN, the best at each charge that the defect held. A relaxation stops, often at its first step in the second functional, once it is predicted to gain under 4 meV more in the first or 8 meV in the second (16 after its first step), and that gain is counted. One that runs out of steps may have up to 50 meV left. The size correction (after Kumagai and Oba) uses a static permittivity of 9.6 to 10.6 by axis. Of the structures in PBEsol, 28 began from random places, at charges of +2, +1 and 0. Where PBEsol left other forms near the best there, the lowest few were relaxed in r²SCAN too. Last, two in PBEsol began from the best structure of a nearby charge. That stage, with its finds carried to nearby charges, lowered the first supercell's own state by 0.34 eV at 0.", "Only its likeliest places and some random ones were calculated, so a lower one may have been missed.", "A guest that takes a host atom's site, and leaves that atom between the others, can count as this defect too, but the search often misses such forms. The values aren't compared with those of the two as separate defects, which may cost less.", "Only the nearest neighbours are listed, so longer bonds may be left out.", "Every value leaves out spin–orbit coupling, which in r²SCAN hardly changes the host's gap.", "The host was relaxed with its symmetry kept. On a coarser k-mesh that both codes took, VASP's gap with the supercell's PAW files differs from our DFT code's in HSE06 by −0.009 eV (−0.3%), and in DD-RSH-CAM by −0.003 eV (−0.1%).", "DD-RSH-CAM's share of exact exchange comes from the electronic permittivity in r²SCAN, and wasn't made self-consistent. Fitted to the screening in the random-phase approximation on r²SCAN's bands, its inverse range is 1.44 Å⁻¹.", "The search can still miss a lower structure. In 91 settled defects of a random sample, twelve further random starting structures at each charge that they held lowered the least energy at some Fermi level by over 0.1 eV in 11, in r²SCAN's first supercell. The median of those falls was 0.4 eV (17% of the gap), and the largest 1.9 eV. Counting unstable charges too, 27 of 424 states fell by over 0.1 eV. This record's values include no such further random structures.", "At a charge of 0, the stage with random starts replaced the search's earlier state, for a gain of under 0.5 eV. That earlier state didn't go on to any larger supercell or hybrid, where it could be the lower. ", "To scale any error here, 0.1 eV is 3.1% of this crystal's gap in HSE06. The tests and other runs of ours that the methods' notes cite mostly used earlier builds of the programs."], "on r²SCAN": ["Aligned by the mean electrostatic potential, HSE06's valence-band top lies 0.56 eV below r²SCAN's, and its conduction-band bottom 0.32 eV above r²SCAN's, whose gap is 2.33 eV with the supercell's settings. Unless it is said below, a deep level stays put while those edges move, so its depth changes by that edge's shift.", "With r²SCAN, VASP also relaxed the states that are stable or nearly so in a larger supercell, of 140 atoms whose images lie 12.2 Å apart, and corrected them likewise. That changed their energies by −0.12 eV at +2 and −0.05 eV at 0. The results include those changes, while the structures are the first cell's. Any other charge takes the change of the nearest one that was repeated. Counting from the valence-band top, the first cell alone gave (+2/0) unsettled at 3.04 eV. A still larger cell might move the formation energy by up to as much again, either way.", "The level (+2/0) is where those two charges cross, but the charge +1 may be stable between them, since the search for a trapped electron found, as its lowest, one that has at most a quarter of its orbital on any one atom, and whose depth this method can't give. The charge of 0 may not be stable at all, since the state at a charge of +1 may lie lower.", "At a charge of +2, it has 3 N at 2.00 Å and 3 Ga at 2.35 Å. At a charge of 0, it has 3 N at 1.98 to 2.18 Å and 3 Ga at 2.20 to 2.36 Å, and one N atom has moved 0.9 Å off its site.", "No run was made at a negative charge, since the search stops where PBEsol shows no level of the defect's own for more electrons, so such a state isn't ruled out.", "These further numbers aren't settled. A state at a charge of +1 isn't counted, since a carrier might trap itself more deeply. If it is counted, then by r²SCAN's own states, at +2, +1 and 0, (+2/+1) lies 0.23 eV inside the conduction band. A carrier in a wide orbital is counted from its band edge there, and moves with it from r²SCAN to HSE06. The energy of an electron in a wide orbital depends on the cell. At its one k-point, the perfect crystal's lowest empty level lies 1.01 eV above the conduction-band bottom. At a charge of +1 the search for a trapped electron found one that is bound by 0.24 eV, but only 24% of it lies on its leading atom. The distortion that traps the electron costs 0.71 eV, so that its light would peak at 2.26 eV.", "HSE06 often makes so wide a gap too narrow, by a few tenths of an eV or, in the widest, by over 2 eV, so levels may lie further from one edge or both than is given, and one just inside the true gap may be missed. The edges' error also passes into the formation energies of charged states, and of those with a shallow or localised carrier.", "The chemical potentials rest on energies at 0 K in r²SCAN, by our DFT code, of the elements, the host and any competing phases, each relaxed within its symmetry and searched for lower magnetic states in small cells. Those phases were picked from lists of known and predicted crystals by earlier calculations and learned potentials' estimates, so one may have been missed. Unmeasured cells that seem to be only the host with a little of the guest weren't counted."], "on HSE06": ["Our DFT code then relaxed the perfect cell and three of the defect's structures in HSE06, on the same lattice. The perfect cell's atoms hardly moved. The valence-band top and the gap of 3.21 eV are HSE06's by our DFT code for the crystal's own cell, whose atoms were relaxed likewise, but on a k-mesh and with its symmetry kept. That hardly changed the gap.", "At each structure's end our DFT code searched for a lower electronic state, with the net spin free. The atoms were held in that search, so it can miss a state that is lower only once they have moved. For the states that count it found none more than 0.03 eV lower.", "With r²SCAN, VASP also relaxed the states that are stable or nearly so in a larger supercell, of 140 atoms whose images lie 12.2 Å apart, and corrected them likewise. That changed their energies by −0.12 eV at +2 and −0.05 eV at 0. HSE06 wasn't run in that cell, and its energies at those charges are given the same changes. Any other charge takes the change of the nearest one that was repeated.", "As the Fermi level rises through the gap, the defect's charge seems to go from +2 to +1, then 0. (+2/+1) isn't settled: at a charge of +1, the search for a trapped electron found, as its lowest, one that has at most a quarter of its orbital on any one atom, and whose depth this method can't give. (+1/0) isn't settled: at a charge of +1, the search for a trapped electron found, as its lowest, one that has at most a quarter of its orbital on any one atom, and whose depth this method can't give. It isn't known whether the defect can turn negative.", "Counting from the valence-band top, the study from r²SCAN's energies, in the same gap, has (+2/0) unsettled at 3.08 eV.", "At a charge of +2, it has 3 N at 1.99 Å and 3 Ga at 2.37 Å.", "At a charge of 0 it can rearrange, but the best such structure that was found misses being stable by 0.03 eV where it comes nearest: it has 3 N at 1.98 to 2.17 Å and 3 Ga at 2.21 to 2.37 Å, and one N atom has moved 0.9 Å off its site.", "The defect's own relaxation in HSE06 gained 0.01 eV at +2 and 0.01 eV at 0.", "These further numbers aren't settled. A state at a charge of +1 isn't counted, since a carrier is held only weakly or loosely, and a distortion that wasn't calculated might trap it. If it is counted, then by HSE06's own states, at +2, +1 and 0, the metastable (+1/0) lies 0.17 eV below the conduction-band bottom, (+2/0) lies 0.05 eV below the conduction-band bottom, (+2/+1) lies 0.06 eV inside the conduction band and the uncounted state at a charge of +1 misses being stable by 0.12 eV.", "HSE06 often makes so wide a gap too narrow, by a few tenths of an eV or, in the widest, by over 2 eV, so levels may lie further from one edge or both than is given, and one just inside the true gap may be missed."], "on DD-RSH-CAM": ["Our DFT code then relaxed the perfect cell and three of the defect's structures in DD-RSH-CAM, on the same lattice. The perfect cell's atoms hardly moved. The valence-band top and the gap of 3.63 eV are DD-RSH-CAM's by our DFT code for the crystal's own cell, whose atoms were relaxed likewise, but on a k-mesh and with its symmetry kept. That hardly changed the gap. DD-RSH-CAM's share of exact exchange falls from 100% at short range to 18% at long range, which is the inverse of the crystal's electronic permittivity, and is half way between at 0.3 Å.", "At each structure's end our DFT code searched for a lower electronic state, with the net spin free. The atoms were held in that search, so it can miss a state that is lower only once they have moved. For the states that count it found none more than 0.03 eV lower.", "With r²SCAN, VASP also relaxed the states that are stable or nearly so in a larger supercell, of 140 atoms whose images lie 12.2 Å apart, and corrected them likewise. That changed their energies by −0.12 eV at +2 and −0.05 eV at 0. DD-RSH-CAM wasn't run in that cell, and its energies at those charges are given the same changes. Any other charge takes the change of the nearest one that was repeated.", "As the Fermi level rises through the gap, the defect's charge seems to go from +2 to +1, then 0. (+2/+1) isn't settled: at a charge of +1, the search for a trapped electron found, as its lowest, one that has at most a quarter of its orbital on any one atom, and whose depth this method can't give. (+1/0) isn't settled: at a charge of +1, the search for a trapped electron found, as its lowest, one that has at most a quarter of its orbital on any one atom, and whose depth this method can't give. It isn't known whether the defect can turn negative.", "Counting from the valence-band top, the study from r²SCAN's energies, in HSE06's gap of 3.2 eV, has (+2/0) unsettled at 3.08 eV.", "At a charge of +2, it has 3 N at 1.99 Å and 3 Ga at 2.37 Å.", "At a charge of 0 it can rearrange, but the best such structure that was found misses being stable by 0.14 eV where it comes nearest: it has 3 N at 1.98 to 2.16 Å and 3 Ga at 2.24 to 2.38 Å, and one N atom has moved 0.9 Å off its site.", "The defect's own relaxation in DD-RSH-CAM gained 0.01 eV at +2 and 0.02 eV at 0.", "These further numbers aren't settled. A state at a charge of +1 isn't counted, since a carrier is held only weakly or loosely, and a distortion that wasn't calculated might trap it. If it is counted, then by DD-RSH-CAM's own states, at +2, +1 and 0, the metastable (+1/0) lies 0.08 eV below the conduction-band bottom, (+2/+1) lies 0.08 eV inside the conduction band and the uncounted state at a charge of +1 misses being stable by 0.08 eV. The energy of an electron in a wide orbital depends on the cell. At its one k-point, the perfect crystal's lowest empty level lies 1.14 eV above the conduction-band bottom, and the electron gains up to 0.35 eV by exchange with itself."]}, "run_times": ["HSE06 single point, with a search for lower states, in our DFT code (72 atoms): 183 s on 8 vCPUs (AMD EPYC).", "HSE06 relaxation, with a search for lower states, in our DFT code (72 atoms): 93 s on 8 vCPUs (AMD EPYC).", "HSE06 band edges of the host in our DFT code (4 atoms): 6 s on 16 vCPUs (AMD EPYC).", "HSE06 relaxation of the host's own cell in our DFT code (4 atoms): 14 s on 8 vCPUs (Intel Xeon).", "HSE06 band edges of the host in our DFT code (4 atoms): 13 s on 8 vCPUs (AMD EPYC).", "HSE06 relaxation, with a search for lower states, in our DFT code, 3 runs (73 atoms): 15 to 29 s each on one H200.", "DD-RSH-CAM single point, with a search for lower states, in our DFT code (72 atoms): 326 s on 8 vCPUs (AMD EPYC).", "DD-RSH-CAM relaxation, with a search for lower states, in our DFT code (72 atoms): 157 s on 8 vCPUs (AMD EPYC).", "DD-RSH-CAM band edges of the host in our DFT code (4 atoms): 7 s on 16 vCPUs (AMD EPYC).", "DD-RSH-CAM relaxation of the host's own cell in our DFT code (4 atoms): 15 s on 8 vCPUs (AMD EPYC).", "DD-RSH-CAM band edges of the host in our DFT code (4 atoms): 21 s on 8 vCPUs (Intel Xeon).", "DD-RSH-CAM relaxation, with a search for lower states, in our DFT code, 3 runs (73 atoms): 21 to 33 s each on one H200.", "HSE06 single point of a reference in our DFT code (2 atoms): 49 s on 8 vCPUs (AMD EPYC).", "r²SCAN single point, with a search for lower states, in our DFT code, 3 runs (72 to 73 atoms): 39 to 81 s each on 8 vCPUs (AMD EPYC, Intel Xeon).", "r²SCAN single point of a reference in our DFT code (2 atoms): 8 s on 8 vCPUs (AMD EPYC)."]}